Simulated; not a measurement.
{"formula": "VO(OH)2", "space_group": "C2/c", "property": "magnetic ordering temperature, exchange couplings and magnons", "method": {"name": "r²SCAN+U+rVV10 (U = 1 eV on V) fit to collinear orders' energies, with a classical Monte Carlo", "program": "The DFT code and UppASD 6.0.2", "known_error": "On oxides and fluorides with a U it was mostly too low, and came within a quarter of the measured ordering temperature for 7 of 9 in our first test but only 1 of 11 in a second, where it gave 0.1 to 2 times the measured one, and it was far too high for a ferromagnetic iodide."}, "notes": ["These values belong to the calculated collinear order, which may well not be the real one, and another order would have others.", "The couplings are from the energies of collinear orders, with the relaxed crystal held. 19 runs were made, in cells of up to 24 atoms. The k-meshes have 48 to 96 points.", "The Curie–Weiss temperature is much rougher than an ordering temperature, and can have the wrong sign where couplings compete.", "A coupling's neighbours are the number of such pairs that an atom of its first site has, on average.", "With the same couplings, quantum spins S would have mean-field and Curie–Weiss temperatures (S + 1)/S times as large as these classical ones.", "With a U the couplings and magnons may still be too strong. Classical spins order too low, which can hide that in the temperature.", "The remaining notes are on the crystal's structure and ground state.", "r²SCAN+U+rVV10 can choose the wrong magnetic order, or give one to a crystal that really has none.", "A U can give moments to a compound with one d electron that really has none, as it does the metal SrVO₃, and VO₂, whose ions really pair."], "caution": "The crystal's structure or ground state is in some doubt; see the notes after the results.", "structure": {"cell": {"a": 10.465, "b": 3.845, "c": 6.004, "beta": 124.03}, "sites": [["V", "4e", 0, 0.0841, 0.25], ["O", "4e", 0, 0.5071, 0.25], ["O", "8f", 0.1484, 0.002, 0.1455], ["H", "8f", 0.2251, 0.1898, 0.7387]], "relaxed_in": "r²SCAN+U+rVV10 (U = 1 eV on V)", "starting_structure": "a calculated one from the Materials Project"}, "values": {"curie_temperature_K": 6.3, "mean_field_temperature_K": 13, "curie_weiss_temperature_K": 13, "model_keeps_the_order": true, "magnon_bandwidth_meV": 15, "spin_wave_stiffness_meV_Å2": 7.8, "exchange_stiffness_pJ_per_m": 0.06, "mean_spins_with_what_they_induce_μB": {"V": 1.0}, "chief_couplings": [{"pair": "V–V", "distance_Å": 3.07, "neighbours": 2, "J_meV": 1.63}, {"pair": "V–V", "distance_Å": 3.84, "neighbours": 2, "J_meV": 0.19}, {"pair": "V–V", "distance_Å": 4.39, "neighbours": 2, "J_meV": -0.06}, {"pair": "V–V", "distance_Å": 4.52, "neighbours": 2, "J_meV": 0.09}, {"pair": "V–V", "distance_Å": 5.04, "neighbours": 2, "J_meV": -0.03}, {"pair": "V–V", "distance_Å": 5.57, "neighbours": 4, "J_meV": 0.04}, {"pair": "V–V", "distance_Å": 5.65, "neighbours": 4, "J_meV": 0.05}, {"pair": "V–V", "distance_Å": 6.0, "neighbours": 2, "J_meV": -0.29}, {"pair": "V–V", "distance_Å": 7.13, "neighbours": 4, "J_meV": 0.0}]}, "ground_state": {"method": "r²SCAN+U+rVV10", "program": "dft", "energy_above_hull_meV_per_atom": 0, "magnetic_order": "ferromagnetic", "kind_of_order_is_decided_in_this_method": false}, "notes_on_the_results": {"notes": ["They are fitted to E = −Σ J e·e over pairs of unit vectors, so a positive J favours parallel spins. There are 9 couplings, out to 7.1 Å, which take in those of longer bonds. The fit has no separate term for 2 bonds within that reach. The fit misses the energies by 0.00 meV per spin, where those energies span 3.9 meV per spin.", "All of one atom's couplings add up to: V +3.40 meV.", "In the model this order is stable against every small turn, so no spiral, canting or other order lies lower.", "The magnons are from linear spin-wave theory without anisotropy. Their stiffness is the geometric mean of three principal values that run from 5.4 to 10 meV Å².", "The remaining notes are on the crystal's structure and ground state.", "The magnetic order is undecided, since the lowest states are too close to rank with confidence.", "The gap depends on the order: in r²SCAN+U+rVV10 and on the same k-points, another state, with opposed spins and no net moment, has a gap that is 0.28 eV wider."]}, "run_times": {"this_property": ["r²SCAN+U+rVV10 single point, 2 runs (12 atoms, 96 k-points, spin-polarised): 12 to 17 s each on 4 vCPUs (AMD EPYC).", "r²SCAN+U+rVV10 single point, 17 runs (24 atoms, 48 k-points, spin-polarised): 8 to 14 s each on 16 vCPUs, summing to 3.0 min.", "UppASD, classical Heisenberg Monte Carlo temperature scan with the model's ground state and spin waves (2 spins and 24 couplings per cell, supercells of some thousands of spins): 21 s on 16 vCPUs (AMD EPYC).", "Together these used 56 vCPU-minutes."]}}